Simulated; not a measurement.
{"fragment": "CH2C", "formula": "C2H2", "face": "Ir(111)", "about": "Part of a network of reactions for the thermal atomic layer deposition of Ir on itself. The slab was cut from the crystal at rev-vdW-DF2's lattice (a = 3.859 Å), and is 11.1 Å thick, with its lowest 67% of atoms held. In rev-vdW-DF2's tests of this slab with Cl, CO and an adatom, a finer k-mesh than the energies' moved an energy of adsorption by up to 0.02 eV (1.0%), a wider cell (where the site was the same) by 0.05 eV (2.3%), and more held layers by 0.06 eV (2.9%), where the percentages are of those energies' mean size.", "method": "Plane-wave PAW DFT. rev-vdW-DF2 made the structures and vibrations, from starts that learned potentials proposed, and r²SCAN+rVV10, optB88-vdW and RPBE are single points on those structures. optB88-vdW is close kin to rev-vdW-DF2, so their agreement shows little, and RPBE has no dispersion, so it binds large fragments too weakly. A star marks what is adsorbed. Each fragment is alone in its cell on a clean face, where a film that grows is crowded and rough. Energies are electronic, with no zero-point energy unless they say so. The slab is Ir96, with its lowest 64 atoms held, in a cell of 1.03 nm² by 27.5 Å, with a dipole correction. Its k-mesh is 2×2 shifted for structures and 3×3 shifted for energies, which are extrapolated from a Gaussian smearing of 0.2 eV. Each energy had a search for lower electronic states. rev-vdW-DF2's also tested for a magnet, and the other methods have spin only where it found one. Free molecules and solids were relaxed in rev-vdW-DF2 too, in cells and meshes of their own, and each method has one cutoff for them and the slab. Atoms count as bonded within 1.22 times the sum of their covalent radii plus 0.1 Å, and hollows of different stacking aren't told apart. Wavenumbers are with the slab held still, so by the reduced mass the stretch of a bond to one of its atoms is too low, by up to about half where that atom is much the lighter.", "search": "The learned potential PET-MAD relaxed 40 starts, which were made by docking it at random sites. It then tried 16 changes to the lowest. Another learned potential relaxed 96 more starts. DFT relaxed 2 of the proposed structures.", "known_errors": ["Against 9 binding energies of H, O and small molecules on Ru, Rh and Ir, derived from measurements, the mean absolute error was 0.33 eV (29% of the mean size) in rev-vdW-DF2, 0.49 (43%) in r²SCAN+rVV10, 0.33 (29%) in optB88-vdW and 0.29 (25%) in RPBE. In rev-vdW-DF2, all of them were too strong. RPBE's error is mostly that of NH₃ and two alkanes, which it binds too weakly or not at all. In rev-vdW-DF2, 7 differences between them of over 0.2 eV (0.61 on average) were 25% off, and 100% had the right sign. So rev-vdW-DF2 missed our pass mark (0.2 eV and 25%, with differences under 50% off and 85% right in sign). Trends between faces are barely tested. No measured case had a halogen, a precursor or a large ligand, or was on Mo or a compound.", "A random 75 early fragments were searched again, about three times as hard and from another seed. In rev-vdW-DF2 that found a state over 0.1 eV lower (3% of a mean formation energy) in 6 of them, by at most 0.8 eV. The larger ones among them had had about 50 to 65 starts on PET-MAD, where later ones have 112."], "formation_energy_eV": {"reaction": "2 CH4(g) → CH2C* + 3 H2(g)", "rev-vdW-DF2": 1.35, "r²SCAN+rVV10": 1.41, "optB88-vdW": 1.43, "RPBE": 2.09, "range": "0.74 eV, 47% of their mean size (0.08 eV without RPBE)", "signs": "agree"}, "in_rev-vdW-DF2": {"bonded": "C to 3 Ir; C to 1 Ir", "bonds_to_the_slab_Å": {"C1–Ir(s)": [1.99, 2.0, 2.1], "C2–Ir(s)": [2.23]}, "own_bonds_Å": {"C1–C2": 1.42, "C2–H3": 1.09, "C2–H4": 1.09}, "bader_charge_e": -0.31, "bader_charges_e": {"C1": -0.38, "C2": -0.07, "H3": 0.07, "H4": 0.07}, "work_function_eV": {"clean": 5.75, "with_it": 5.36}, "d_band_centre_of_the_bonded_atoms_when_clean_eV": -2.13, "largest_move_of_a_slab_atom_Å": 0.12, "wavenumbers_cm-1": "206 276 404 471 517 707 914 973 1241 1408 3014 3098", "poses_and_their_eV_above_it_on_the_structures_mesh": [["C to 3 Ir; C to 1 Ir", 0.0], ["C to 3 Ir; C to 1 Ir", 0.06]], "structure_Å": "C1 0.00 0.00 1.29; C2 -0.93 -0.53 2.22; H3 -1.61 0.14 2.74; H4 -0.69 -1.47 2.73; Ir(s) -1.51 -0.85 0.09; Ir(s) -0.09 1.60 0.09; Ir(s) 1.34 -0.86 0.09"}, "run_times": ["a search for a fragment's poses with the learned potential PET-MAD (100 atoms): 146 s on 16 vCPUs (AMD EPYC).", "relaxations with a learned potential, and not DFT (100 atoms): 9 s on one shared H100.", "rev-vdW-DF2 relaxation of a slab, 3 runs (96 to 100 atoms): 58 to 128 s each on 16 vCPUs (AMD EPYC).", "rev-vdW-DF2 single point on a slab, with a search for lower electronic states, 3 runs (96 to 100 atoms): 30 to 457 s each on 16 vCPUs (AMD EPYC).", "r²SCAN+rVV10 single point on a slab, with a search for lower electronic states, 2 runs (96 to 100 atoms): 206 to 214 s each on 16 vCPUs (AMD EPYC).", "optB88-vdW single point on a slab, with a search for lower electronic states, 2 runs (96 to 100 atoms): 52 to 85 s each on 16 vCPUs (AMD EPYC).", "RPBE single point on a slab, with a search for lower electronic states, 2 runs (96 to 100 atoms): 39 to 54 s each on 16 vCPUs (AMD EPYC).", "rev-vdW-DF2 force constants of an adsorbate by finite differences in the DFT code (100 atoms): 470 s on 16 vCPUs (AMD EPYC)."]}